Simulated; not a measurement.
{"formula": "LiLu2IrO6", "space_group": "P2_1/c", "property": "relaxed structure and formation energy", "method": {"name": "r²SCAN", "program": "Our DFT code, and our DFT code for spin–orbit coupling, in r²SCAN's locally collinear form", "known_error": "On oxides and halides in our tests, it missed measured formation enthalpies by 0.07 eV per atom and volumes by 1% on average. Its competing phases and elements may have used any of our builds. Put on one zero, their energies agreed within 0.13 meV per atom in nine of ten, but about one magnetic run in fifty ended in another state."}, "notes": ["A learned potential took the relaxation's first steps, and DFT finished it. No distortion of lower symmetry was looked for, except any that an order of spins or orbitals brings, so the crystal may be unstable against one.", "The values with spin–orbit coupling rest on a further run, with no atom moved and the spins started along c. All the others leave it out. In our tests on six compounds, our DFT code and VASP differed by 0.01 eV per atom on average in the coupling's effect on the formation energy.", "The hull is built from a list of measured and predicted phases of these elements, in the same method. Most of those were relaxed by a learned potential and then loosely by DFT, which in a few left the potential's cell as it was.", "In our tests the cohesive energies of 22 transition metals missed by 0.4 eV per atom on average, and a compound carries its elements' errors in proportion.", "A label such as O1 counts that element's sites, in the structure's order.", "The formation energy is relative to bcc Li, hcp Lu (ferromagnetic in r²SCAN, unlike the real metal; the moments lower that metal by about 25 meV per Lu atom), fcc Ir and O₂ molecules.", "Our list of phases has no other structure of this formula, so none was compared.", "Its gap is called direct or indirect in the zone of the magnetic cell, which is twice as large as the crystal's primitive cell and folds its bands.", "The magnetic orders were compared without spin–orbit coupling, which is strong on Ir, and can change which is lowest.", "r²SCAN can choose the wrong magnetic order, or give one to a crystal that really has none."], "caution": "Some of these results are doubtful; see the notes after them.", "structure": {"cell": {"a": 5.189, "b": 5.559, "c": 8.995, "beta": 122.58}, "sites": [["Li", "2a", 0, 0, 0], ["Lu", "4e", 0.2166, 0.0806, 0.7418], ["Ir", "2d", 0.5, 0, 0.5], ["O", "4e", 0.1281, 0.1866, 0.4398], ["O", "4e", 0.2636, 0.7073, 0.4314], ["O", "4e", 0.384, 0.0506, 0.2527]], "relaxed_in": "r²SCAN", "before_relaxation": {"source": "a calculated one from the Open Quantum Materials Database", "space_group": "P2_1/c", "cell": {"a": 5.157, "b": 5.588, "c": 8.959, "beta": 123.62}, "sites": [["Li", "2a", 0, 0, 0], ["Lu", "4e", 0.2181, 0.0848, 0.7454], ["Ir", "2d", 0.5, 0, 0.5], ["O", "4e", 0.1231, 0.1854, 0.4392], ["O", "4e", 0.2596, 0.6995, 0.4317], ["O", "4e", 0.3859, 0.0494, 0.2519]]}}, "values": {"formation_energy_eV_per_atom": -2.559, "energy_above_hull_meV_per_atom": 24, "cohesive_energy_eV_per_atom": 6.0, "band_gap_eV": 0.3, "gap_is_direct": true, "least_direct_gap_eV": 0.3, "density_g_per_cm3": 9.8, "volume_Å3_per_atom": 10.93, "magnetic_order": "antiferromagnetic", "kind_of_order_is_decided_in_this_method": true, "net_moment_μB_per_formula_unit": 0.0, "formation_energy_with_spin_orbit_eV_per_atom": -2.571, "band_gap_with_spin_orbit_eV": 0.35, "dimensions_of_bonding": 3, "is_polar": false, "nearest_neighbours_Å": {"Ir–O": 1.93, "Li–O": 2.04, "Lu–O": 2.17}, "neighbours": {"Li": "6 O (2 at 2.04, 2 at 2.08 and 2 at 2.12 Å) [LiO₆ octahedron, angles 85 to 95°]", "Lu": "8 O at 2.17 to 2.81 Å [1 more O at 3.23 Å]", "Ir": "6 O (2 at 1.93 and 4 at 1.99 Å) [IrO₆ octahedron]", "O1": "1 Ir at 1.99 Å, 1 Li at 2.04 Å and 3 Lu (1 at 2.22, 1 at 2.44 and 1 at 2.57 Å)", "O2": "1 Ir at 1.93 Å, 1 Li at 2.12 Å and 3 Lu (1 at 2.25, 1 at 2.42 and 1 at 2.81 Å)", "O3": "1 Ir at 1.99 Å, 1 Li at 2.08 Å and 2 Lu at 2.17 and 2.21 Å"}, "shortest_distances_of_other_pairs_Å": {"Li–Lu": 2.97, "Lu–Ir": 3.05, "Lu–Lu": 3.63, "Li–Ir": 3.79}, "lowest_mixture_of_other_formulas": [{"formula": "Lu6IrO12", "space_group": "R-3", "share_of_atoms": 0.633, "formation_energy_eV_per_atom": -3.231, "structure_is_by_analogy": true}, {"formula": "Li3IrO4", "space_group": "C2/m", "share_of_atoms": 0.267, "formation_energy_eV_per_atom": -1.658, "structure_is_from": "OQMD"}, {"formula": "IrO2", "space_group": "P4_2/mnm", "share_of_atoms": 0.1, "formation_energy_eV_per_atom": -0.949, "structure_is_from": "the Materials Project"}], "energy_above_that_mixture_meV_per_atom": 24}, "notes_on_the_results": {"notes": ["Through its 6 O, Li shares faces with 2 Lu, edges with 4 Lu, and corners with 2 Lu and 6 Ir. Through its 8 O, Lu shares faces with 1 Li and 1 Ir, edges with 2 Li, 4 Lu and 2 Ir, and corners with 1 Li, 6 Lu and 1 Ir. Through its 6 O, Ir shares faces with 2 Lu, edges with 4 Lu, and corners with 6 Li and 2 Lu.", "The relaxed crystal is itself among the listed phases, one built by analogy with a form of LiSm₂IrO₆.", "Spin–orbit coupling changes the gap by at most a third, and on average narrows the direct gaps by under a third of the least one, so the bands are taken not to be inverted by it.", "Without a U, the gap in r²SCAN of a compound with moments on an open d shell can be several times too narrow.", "By the formula's charges, its Ir has four 5d electrons, and in an octahedron spin–orbit coupling usually leaves such an ion with no moment (J = 0). So the real crystal may well have no moments on Ir, and no order of them. In our tests K₂OsBr₆ and Ba₂YIrO₆ kept their moments even with the coupling, though both are really non-magnetic (Warzanowski et al., doi:10.1103/PhysRevB.108.125120, 2023; and Hammerath et al., arXiv:1707.06027, 2017).", "The two runs' gaps are 0.35 eV with the coupling and 0.31 eV without it. The gap with the coupling is given as it stands, so its difference from the ground state's own gap includes the change of PAW data. The spins' common axis was held where it started, and another may be lower in energy.", "With spin–orbit coupling, Ir's spin density can point many ways within each atom, and r²SCAN has no unique form for that. The run with it takes the locally collinear form, which follows the spin's direction at each point. The gap and Ir's spin can depend strongly on that choice, and on the code. The projected form, which is our DFT code's default and takes only the spin along one axis, tends to give narrower gaps, and the multicollinear form wider ones. None is known to be the most accurate. We haven't tested this form's energies or densities of states against another code."]}, "run_times": {"relaxation_and_ground_state": ["The learned potential PET-MAD, first guess at the structure, which DFT may not use (20 atoms): 19 s on 4 vCPUs (AMD EPYC).", "Our DFT code, r²SCAN single point, 2 runs (20 atoms): 22 s (48 k-points, spin-polarised) and 22 s (90 k-points, light settings) on 4 vCPUs (Intel Xeon).", "Our DFT code, r²SCAN single point, 16 runs (spin-polarised): from 10 s (20 atoms, 96 k-points, light settings) to 4.4 min (40 atoms, 240 k-points) on 16 vCPUs (Intel Xeon), summing to 18 min.", "Our DFT code, r²SCAN relaxation, 3 runs (spin-polarised): from 82 s (40 atoms, 48 k-points, 6 steps) to 1.9 min (20 atoms, 200 k-points, 13 steps) on 16 vCPUs (Intel Xeon), summing to 4.7 min.", "Our DFT code, r²SCAN single point with band energies, 3 runs (40 atoms, 240 k-points, spin-polarised): from 3.4 min (bands at 34 k-points) to 6.6 min (bands at 115 k-points) on 16 vCPUs (Intel Xeon), summing to 14 min.", "Our DFT code, r²SCAN single point with band energies (40 atoms, 36 k-points, bands at 13 k-points, spin-polarised): 84 s on 16 vCPUs (Intel Xeon).", "Our DFT code, r²SCAN+SOC single point with band energies (40 atoms, 36 k-points, bands at 13 k-points, with a search for the band edges over many further k-points): 8.7 min on 16 vCPUs (Intel Xeon).", "Together these used 12 vCPU-hours."]}}